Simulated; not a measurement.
{"material": "amorphous In₀.₇Sc₀.₃O₁.₂₉N₀.₁₄ on Si", "family": "amorphous insulators on silicon, germanium and other cubic channels", "design": {"channel": "Si", "host": "In", "guest": "Sc", "share": 0.3, "nitrogen": 0.1}, "what": "one cell of amorphous In₀.₇Sc₀.₃O₁.₂₉N₀.₁₄", "formula": "In33Sc14N7O60", "method": "Quenched from the melt with the learned potential PET-MAD, which also gave the vibrations, and relaxed with its cell in r²SCAN (our DFT code). The gap with vibrations is from one snapshot, so its difference from the gap at rest is noisy. A gap is at Γ. It passes over one filled level for every 20 anions, and up to as many empty ones that are spread over fewer than ten atoms. The optical permittivity is from r²SCAN in VASP.", "check_against_measurements": {"summary": "This method failed its check, against internal photoemission from one group on 12 channels and photoemission from seven groups on silicon. Between channels, a change in the insulator's conduction edge over the channel's valence edge was 0.68 eV off (root mean square), where 0.5 was allowed and predicting no change gives 0.70. A change of insulator was 0.69 eV off for electrons, against 0.64, and 0.87 for holes, against 0.92. Without silica, both were about twice as far off as predicting no change. Against internal photoemission, the conduction edges of insulators other than silica lay 0.5 eV too low on silicon, on average, and 0.5 eV too high on germanium. Barriers for holes were 0.7 eV too high on average, and Al₂O₃'s and HfO₂'s on silicon 0.9 to 2.3 eV too high. Nine of the alloy channels weren't compared, SiGe among them. The channel's gap, which the barrier for electrons subtracts, is unchecked, as are the density, the permittivity and the bonds.", "properties": {}}, "caveats": ["By our own rule, a cell is partly crystallised if its cations' strongest Bragg peak is over half a perfect crystal's. Glassy ones have 0.15 to 0.4 of it, and some lie between.", "The hybrid's gaps of these glasses can miss those of real films by about 2 eV either way. Silica's is 9.9 eV against a measured 8.9 (Afanas'ev and Stesmans, 2000)."], "quench_ps": 14.1, "partly_crystallised": false, "density_g_cm3": 5.763, "optical_permittivity_zz": 4.559, "gap_ev": {"r2scan": 1.654, "hse06": 2.455, "dielectric_dependent_pbe0": 2.93, "dielectric_dependent_pbe0_with_vibrations": 2.9}, "cations": {"In": {"anions_around": 5.273, "median_bond_angstrom": 2.167}, "Sc": {"anions_around": 5.643, "median_bond_angstrom": 2.11}}, "largest_force_left_ev_angstrom": 0.023, "structure_from_learned_potential": {"lattice_angstrom": [[11.641, 0.0, 0.0], [0.0, 11.641, 0.0], [0.0, 0.0, 11.641]], "sites_fractional": [["O", 0.115, 0.6623, 0.4142], ["O", 0.5364, 0.9023, 0.6129], ["O", 0.6209, 0.1166, 0.7011], ["In", 0.7551, 0.5084, 0.2578], ["O", 0.2362, 0.4964, 0.2991], ["Sc", 0.4785, 0.9976, 0.7528], ["In", 0.6169, 0.2695, 0.5607], ["O", 0.0499, 0.2167, 0.6622], ["Sc", 0.1291, 0.3768, 0.6174], ["Sc", 0.8406, 0.9875, 0.3657], ["Sc", 0.7802, 0.7242, 0.408], ["O", 0.1701, 0.8467, 0.2389], ["N", 0.5673, 0.3751, 0.705], ["O", 0.4506, 0.5946, 0.3509], ["O", 0.2391, 0.9473, 0.9816], ["In", 0.0533, 0.5025, 0.3427], ["In", 0.0182, 0.2685, 0.8412], ["Sc", 0.0229, 0.7879, 0.3263], ["O", 0.5465, 0.1763, 0.2181], ["In", 0.9862, 0.8813, 0.6153], ["O", 0.042, 0.7072, 0.7003], ["In", 0.6557, 0.536, 0.7071], ["In", 0.8008, 0.0899, 0.6865], ["In", 0.5405, 0.3314, 0.1106], ["O", 0.8906, 0.1376, 0.837], ["O", 0.7203, 0.0232, 0.9616], ["O", 0.9031, 0.0345, 0.5366], ["O", 0.6893, 0.3808, 0.4282], ["In", 0.5085, 0.6876, 0.4851], ["O", 0.1711, 0.1817, 0.8762], ["N", 0.8257, 0.9032, 0.7262], ["O", 0.1941, 0.0934, 0.191], ["In", 0.1986, 0.5488, 0.8897], ["O", 0.7714, 0.5557, 0.8655], ["N", 0.006, 0.8598, 0.9856], ["O", 0.4315, 0.0036, 0.0971], ["Sc", 0.9409, 0.574, 0.7801], ["O", 0.32, 0.2772, 0.3086], ["In", 0.0297, 0.1822, 0.2469], ["N", 0.6567, 0.261, 0.9804], ["O", 0.2707, 0.2743, 0.639], ["In", 0.3152, 0.2042, 0.4779], ["O", 0.4435, 0.3403, 0.4979], ["O", 0.8673, 0.7828, 0.2463], ["O", 0.3474, 0.5223, 0.7981], ["In", 0.75, 0.4291, 0.9989], ["In", 0.1385, 0.8392, 0.861], ["In", 0.172, 0.6668, 0.5787], ["In", 0.9441, 0.7087, 0.0751], ["O", 0.2409, 0.4985, 0.571], ["O", 0.2654, 0.7184, 0.8859], ["O", 0.971, 0.1174, 0.0898], ["In", 0.2541, 0.3687, 0.1619], ["O", 0.562, 0.78, 0.0733], ["In", 0.575, 0.2434, 0.8253], ["In", 0.7059, 0.827, 0.1759], ["O", 0.4321, 0.8294, 0.4201], ["O", 0.596, 0.5378, 0.0348], ["Sc", 0.3252, 0.8978, 0.5422], ["Sc", 0.3943, 0.4332, 0.6538], ["O", 0.8695, 0.5579, 0.387], ["O", 0.0233, 0.5991, 0.933], ["Sc", 0.3753, 0.1278, 0.2302], ["O", 0.1552, 0.8845, 0.5023], ["In", 0.0131, 0.4661, 0.0765], ["In", 0.8383, 0.4256, 0.5153], ["O", 0.3642, 0.2444, 0.0827], ["O", 0.0137, 0.3825, 0.4831], ["O", 0.4419, 0.1275, 0.8618], ["O", 0.6634, 0.6654, 0.272], ["O", 0.7245, 0.0034, 0.2103], ["Sc", 0.3906, 0.8449, 0.0167], ["O", 0.8134, 0.2539, 0.5918], ["In", 0.8254, 0.1735, 0.0032], ["O", 0.0962, 0.9572, 0.7361], ["In", 0.1806, 0.9939, 0.357], ["N", 0.7162, 0.3566, 0.1806], ["O", 0.0639, 0.3553, 0.2177], ["Sc", 0.3886, 0.4382, 0.362], ["O", 0.6797, 0.6826, 0.5474], ["O", 0.3147, 0.7539, 0.6385], ["O", 0.8754, 0.1723, 0.3478], ["Sc", 0.6573, 0.6739, 0.9508], ["N", 0.0555, 0.6202, 0.1917], ["In", 0.5045, 0.6213, 0.1753], ["O", 0.7832, 0.7754, 0.0094], ["O", 0.1784, 0.4255, 0.0128], ["In", 0.7041, 0.2314, 0.3099], ["O", 0.4312, 0.4468, 0.1859], ["In", 0.6824, 0.8157, 0.6694], ["O", 0.0613, 0.4411, 0.7644], ["O", 0.5987, 0.6959, 0.7876], ["O", 0.9171, 0.3426, 0.9717], ["O", 0.8304, 0.5288, 0.6538], ["O", 0.9147, 0.814, 0.4642], ["In", 0.3057, 0.1163, 0.9755], ["In", 0.853, 0.9159, 0.906], ["In", 0.1905, 0.1111, 0.7141], ["In", 0.6012, 0.0598, 0.0864], ["O", 0.355, 0.7026, 0.1186], ["In", 0.0891, 0.9682, 0.1043], ["O", 0.336, 0.0257, 0.6603], ["N", 0.363, 0.0464, 0.4011], ["Sc", 0.4079, 0.6923, 0.7684], ["O", 0.1209, 0.1596, 0.4233], ["O", 0.6395, 0.1291, 0.4465], ["O", 0.4473, 0.8584, 0.8526], ["Sc", 0.9653, 0.1925, 0.5066], ["In", 0.5452, 0.9755, 0.435], ["O", 0.0013, 0.9754, 0.2951], ["O", 0.848, 0.5467, 0.102], ["In", 0.2264, 0.6696, 0.2302], ["O", 0.6969, 0.8801, 0.4001], ["O", 0.4805, 0.5842, 0.6266]]}, "structure_after_r2scan": {"lattice_angstrom": [[11.648, -0.034, 0.041], [-0.034, 11.472, 0.287], [0.041, 0.287, 11.816]], "sites_fractional": [["O", 0.1156, 0.6628, 0.4032], ["O", 0.5193, 0.9023, 0.6158], ["O", 0.6245, 0.1089, 0.714], ["In", 0.7554, 0.5115, 0.2544], ["O", 0.2336, 0.5005, 0.2934], ["Sc", 0.4742, 0.0015, 0.7482], ["In", 0.6133, 0.2694, 0.5624], ["O", 0.0421, 0.2166, 0.6652], ["Sc", 0.1266, 0.3822, 0.6143], ["Sc", 0.8494, 0.9783, 0.386], ["Sc", 0.7789, 0.7247, 0.4091], ["O", 0.1688, 0.8521, 0.236], ["N", 0.5692, 0.3708, 0.704], ["O", 0.4593, 0.591, 0.3503], ["O", 0.245, 0.9517, 0.9835], ["In", 0.052, 0.5037, 0.3377], ["In", 0.0122, 0.2618, 0.8389], ["Sc", 0.0178, 0.7892, 0.3198], ["O", 0.5408, 0.1874, 0.2282], ["In", 0.9883, 0.8722, 0.6197], ["O", 0.0374, 0.6957, 0.6836], ["In", 0.6545, 0.5375, 0.7032], ["In", 0.8028, 0.0863, 0.6844], ["In", 0.5401, 0.342, 0.1121], ["O", 0.8804, 0.1243, 0.8463], ["O", 0.7445, 0.9985, 0.0256], ["O", 0.9133, 0.0298, 0.5411], ["O", 0.6905, 0.385, 0.4257], ["In", 0.5073, 0.6799, 0.4852], ["O", 0.166, 0.1771, 0.8747], ["N", 0.8225, 0.8981, 0.7264], ["O", 0.1957, 0.0991, 0.1899], ["In", 0.1906, 0.5393, 0.876], ["O", 0.7676, 0.553, 0.8612], ["N", 0.0107, 0.8689, 0.9842], ["O", 0.4305, 0.0143, 0.095], ["Sc", 0.9389, 0.5716, 0.7731], ["O", 0.3168, 0.2798, 0.3095], ["In", 0.0319, 0.1764, 0.2533], ["N", 0.6522, 0.2429, 0.9908], ["O", 0.2637, 0.2756, 0.6347], ["In", 0.3164, 0.1968, 0.4812], ["O", 0.4413, 0.337, 0.4994], ["O", 0.8529, 0.8168, 0.2628], ["O", 0.3453, 0.5125, 0.797], ["In", 0.7522, 0.4286, 0.0006], ["In", 0.1497, 0.8469, 0.8695], ["In", 0.1756, 0.6792, 0.564], ["In", 0.9517, 0.7052, 0.056], ["O", 0.2418, 0.5033, 0.5663], ["O", 0.259, 0.7092, 0.8747], ["O", 0.9747, 0.1179, 0.0983], ["In", 0.2559, 0.3756, 0.162], ["O", 0.5665, 0.7795, 0.0601], ["In", 0.5791, 0.2398, 0.8304], ["In", 0.7137, 0.8367, 0.1514], ["O", 0.445, 0.8293, 0.4142], ["O", 0.5955, 0.5338, 0.033], ["Sc", 0.3484, 0.9013, 0.5421], ["Sc", 0.3902, 0.4292, 0.6559], ["O", 0.8693, 0.5623, 0.3815], ["O", 0.0183, 0.5944, 0.9254], ["Sc", 0.3709, 0.1338, 0.231], ["O", 0.168, 0.8745, 0.509], ["In", 0.0104, 0.4597, 0.0754], ["In", 0.8373, 0.4269, 0.514], ["O", 0.3667, 0.2555, 0.0795], ["O", 0.0126, 0.3831, 0.4809], ["O", 0.4327, 0.1335, 0.8521], ["O", 0.6694, 0.6728, 0.2642], ["O", 0.6596, 0.9801, 0.2468], ["Sc", 0.4016, 0.8556, 0.018], ["O", 0.8125, 0.2486, 0.5882], ["In", 0.8287, 0.1686, 0.0134], ["O", 0.0974, 0.9536, 0.7354], ["In", 0.1861, 0.9875, 0.3622], ["N", 0.717, 0.3578, 0.1793], ["O", 0.0596, 0.3552, 0.2216], ["Sc", 0.3834, 0.439, 0.3633], ["O", 0.6792, 0.6691, 0.5486], ["O", 0.3217, 0.7496, 0.6331], ["O", 0.8734, 0.1672, 0.3515], ["Sc", 0.6564, 0.6747, 0.9399], ["N", 0.0503, 0.6273, 0.1866], ["In", 0.5083, 0.6275, 0.1753], ["O", 0.7894, 0.7676, 0.9979], ["O", 0.1746, 0.4244, 0.0143], ["In", 0.7027, 0.2359, 0.3176], ["O", 0.4305, 0.4539, 0.1881], ["In", 0.6792, 0.8267, 0.6442], ["O", 0.0639, 0.4385, 0.7646], ["O", 0.5959, 0.6968, 0.7802], ["O", 0.9142, 0.338, 0.9675], ["O", 0.8317, 0.5142, 0.6565], ["O", 0.9218, 0.8071, 0.4661], ["In", 0.3073, 0.1285, 0.9756], ["In", 0.8576, 0.9226, 0.9004], ["In", 0.189, 0.1121, 0.7139], ["In", 0.5971, 0.0763, 0.0981], ["O", 0.3584, 0.7131, 0.1208], ["In", 0.0963, 0.9728, 0.1019], ["O", 0.3351, 0.0388, 0.6482], ["N", 0.3647, 0.0446, 0.3968], ["Sc", 0.4069, 0.6898, 0.7664], ["O", 0.1251, 0.156, 0.4298], ["O", 0.6329, 0.1326, 0.4526], ["O", 0.4413, 0.8605, 0.8522], ["Sc", 0.9703, 0.1925, 0.5061], ["In", 0.5549, 0.9775, 0.4008], ["O", 0.0086, 0.9791, 0.3087], ["O", 0.8506, 0.5447, 0.0982], ["In", 0.2219, 0.6756, 0.222], ["O", 0.709, 0.8849, 0.4581], ["O", 0.4775, 0.5799, 0.6291]]}, "run_times": ["r²SCAN and HSE06 on the channel's crystal in our DFT code (8 atoms): 26 s on 16 vCPUs (Intel Xeon).", "melt, quench and vibrations of the glass with PET-MAD, 6 runs (114 atoms): 2,376 to 3,893 s each on 4 vCPUs (AMD EPYC).", "r²SCAN relaxation of the glass in our DFT code, 6 runs (114 atoms): 214 to 729 s each on 16 vCPUs (AMD EPYC, Intel Xeon).", "levels of the glass in our DFT code, once with HSE06 and twice with dielectric-dependent PBE0, 6 runs (114 atoms): 359 to 646 s each on 16 vCPUs (AMD EPYC).", "melt and quench of the insulator on the channel with PET-MAD, 10 runs (232 atoms): 570 to 1,318 s each on 16 vCPUs (AMD EPYC, Intel Xeon).", "r²SCAN relaxation of the stack in our DFT code, 10 runs (232 atoms): 145 to 749 s each on 16 vCPUs (AMD EPYC, Intel Xeon)."]}